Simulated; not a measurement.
{"formula": "Ba2Ag3Zn4In", "space_group": "P-4m2", "property": "relaxed structure and formation energy", "method": {"name": "r²SCAN", "program": "dft", "known_error": "On alloys and other crystals with few anions or none in our tests, it missed measured formation enthalpies by 0.05 eV per atom and volumes by 1.5% on average. Its competing phases and elements may have used any of our builds. Put on one zero, their energies agreed within 0.13 meV per atom in nine of ten, but about one magnetic run in fifty ended in another state."}, "notes": ["A learned potential took the relaxation's first steps, and DFT finished it. No distortion of lower symmetry was looked for, except any that an order of spins or orbitals brings, so the crystal may be unstable against one.", "The hull is built from a list of measured and predicted phases of these elements, in the same method. Most of those were relaxed by a learned potential and then loosely by DFT, which in a few left the potential's cell as it was.", "In our tests the cohesive energies of 22 transition metals missed by 0.4 eV per atom on average, and a compound carries its elements' errors in proportion.", "The states at the Fermi level are averaged over about 0.1 eV.", "A label such as Ag1 counts that element's sites, in the structure's order.", "The formation energy is relative to bcc Ba, fcc Ag, hcp Zn and tetragonal In.", "Our list of phases has no other structure of this formula, so none was compared."], "structure": {"cell": {"a": 4.667, "c": 10.936}, "sites": [["Ba", "2g", 0, 0.5, 0.255], ["Ag", "1a", 0, 0, 0], ["Ag", "2g", 0, 0.5, 0.6196], ["Zn", "1c", 0.5, 0.5, 0.5], ["Zn", "1d", 0, 0, 0.5], ["Zn", "2g", 0, 0.5, 0.8671], ["In", "1b", 0.5, 0.5, 0]], "relaxed_in": "r²SCAN", "before_relaxation": {"source": "a calculated one from the Alexandria database", "space_group": "P-4m2", "cell": {"a": 4.659, "c": 11.324}, "sites": [["Ba", "2g", 0, 0.5, 0.2554], ["Ag", "1a", 0, 0, 0], ["Ag", "2g", 0, 0.5, 0.6235], ["Zn", "1c", 0.5, 0.5, 0.5], ["Zn", "1d", 0, 0, 0.5], ["Zn", "2g", 0, 0.5, 0.865], ["In", "1b", 0.5, 0.5, 0]]}}, "values": {"formation_energy_eV_per_atom": -0.235, "energy_above_hull_meV_per_atom": 67, "cohesive_energy_eV_per_atom": 2.33, "band_gap_eV": 0.0, "states_at_fermi_level_per_eV_per_atom": 0.56, "unenhanced_sommerfeld_coefficient_mJ_per_K2_per_mol_of_atoms": 1.31, "density_g_per_cm3": 6.79, "volume_Å3_per_atom": 23.82, "magnetic_order": "none", "dimensions_of_bonding": 3, "is_polar": false, "nearest_neighbours_Å": {"Ag–Zn": 2.68, "Zn–In": 2.75, "Ba–Zn": 3.55}, "neighbours": {"Ba": "8 Zn (4 at 3.55 and 4 at 3.56 Å), 6 Ag (4 at 3.57 and 2 at 3.64 Å) and 2 In at 3.64 Å", "Ag1": "4 Zn at 2.75 Å, 4 In at 3.30 Å and 4 Ba at 3.64 Å [distorted cuboctahedron]", "Ag2": "5 Zn (4 at 2.68 and 1 at 2.71 Å) and 4 Ba at 3.57 Å", "Zn1 and Zn2": "4 Ag at 2.68 Å, 4 Zn at 3.30 Å and 4 Ba at 3.55 Å", "Zn3": "3 Ag (1 at 2.71 and 2 at 2.75 Å), 2 In at 2.75 Å and 4 Ba at 3.56 Å", "In": "4 Zn at 2.75 Å, 4 Ag at 3.30 Å and 4 Ba at 3.64 Å [distorted cuboctahedron]"}, "lowest_mixture_of_other_formulas": [{"formula": "BaZn13", "space_group": "Fm-3c", "share_of_atoms": 0.329, "formation_energy_eV_per_atom": -0.216, "structure_is_from": "the Materials Project"}, {"formula": "BaAg3Zn2", "space_group": "Cmcm", "share_of_atoms": 0.282, "formation_energy_eV_per_atom": -0.225, "structure_is_from": "OQMD"}, {"formula": "BaAg2", "space_group": "P6/mmm", "share_of_atoms": 0.238, "formation_energy_eV_per_atom": -0.291, "structure_is_from": "the Materials Project"}, {"formula": "BaIn2", "space_group": "Imma", "share_of_atoms": 0.15, "formation_energy_eV_per_atom": -0.655, "structure_is_from": "the Materials Project"}], "energy_above_that_mixture_meV_per_atom": 67}, "notes_on_the_results": {"notes": ["The BaAg₂ in the mixture lies 7 meV per atom below a measured form, which is in space group Imma (COD 2009180).", "No lower state came from starting with parallel spins."]}, "run_times": {"relaxation_and_ground_state": ["The learned potential PET-MAD, first guess at the structure, which DFT may not use (10 atoms): 11 s on 4 vCPUs (AMD EPYC).", "r²SCAN single point, 5 runs (10 atoms): from 12 s (128 k-points, light settings) to 24 s (384 k-points) on 4 vCPUs (AMD EPYC), summing to 98 s.", "r²SCAN relaxation (10 atoms, 192 k-points, 5 steps): 14 s on 16 vCPUs (AMD EPYC).", "r²SCAN single point with band energies (10 atoms, 196 k-points, bands at 111 k-points): 15 s on 16 vCPUs (AMD EPYC).", "Together these used 15 vCPU-minutes."]}}